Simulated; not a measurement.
{"material": "amorphous SiO₂/largely crystalline HfO₂ with an oxide layer of 50% La and 50% Nb", "family": "dipole layers between amorphous silica and largely crystalline hafnia", "design": {"dopant": "La", "codopant": "Nb", "share": 50}, "added_cations_1e14_per_cm2": {"La": 3.63, "Nb": 3.63}, "method": "Learned potentials made this structure. NEP89 quenched the two films, and PET-MAD relaxed them, and then, with every mass set to 25 u, melted the middle of the stack at 5000 K, held it at 3200 K for 4.5 ps, cooled it to 1400 K in 9 ps and then to 100 K, and relaxed it. r²SCAN at 500 eV (PAW, Γ point, dipole correction) then relaxed it for up to 12 steps, towards 0.12 eV/Å. Atoms tagged 0 stayed where the potentials put them, and those tagged 2 moved as one body. The undoped stacks' and crystalline oxides' values were calculated beforehand in the DFT code, with the same PAW files. A threshold shift is the vacuum step of a blank, which is the same stack with a layer of HfO₂, less this stack's.", "check_against_measurements": "This method missed its check: for six elements, differences between mean shifts were 0.32 V off, where 0.25 was allowed and predicting no change gives 0.44. That supports a large change's direction, and not its size. The other quantities are unchecked. No measured shift was compared for Nb.", "limits": "There is no silicon channel, gate metal or fixed charge, and the layer was put at the interface by hand. The potentials have no explicit long-range electrostatics. PET-MAD's energies favour large dipoles more than r²SCAN's do, so it probably exaggerates differences between layers. The slab's free faces can set its gap. The melt's height is fixed by an assumed volume for each oxide, which the added thickness mostly repeats.", "note": "This is one small glass. Its step scatters from glass to glass by 0.6 to 1.2 V, depending on the layer, so only the mean of many is a prediction. A state's shares are as the DFT code divides it among the atoms, and another division would give other shares.", "zero_of_the_shifts": "The blank only adds HfO₂ to HfO₂, which should shift nothing, yet its vacuum step lies 0.26 ± 0.05 V from that of the stack with no layer, for an unknown cause. So the zero of these shifts is unsure by about that much, and those from the blank were mostly more negative than the measured ones.", "threshold_shift_of_all_cells_V": {"mean": -0.347, "standard_error": 0.067, "cells": 127, "mean_from_the_stack_with_no_layer": -0.077}, "r2SCAN": {"vacuum_step_hafnia_less_silica_eV": -0.986, "slab_gap_eV": 3.969, "highest_filled_state_shares": {"O": 0.96, "Si": 0.0, "Hf": 0.04, "Nb": 0.0, "La": 0.0}, "lowest_empty_state_shares": {"O": 0.32, "Si": 0.0, "Hf": 0.09, "Nb": 0.57, "La": 0.02}, "threshold_shift_V": -0.598, "largest_force_left_eV_per_angstrom": 0.066, "dopants": {"La": {"effective_coordination_number": 5.37, "oxygen_bond_angstrom": 2.414, "share_of_its_oxygens_on_Si": 0.32, "share_of_its_oxygens_on_Hf": 0.5}, "Nb": {"effective_coordination_number": 4.2, "oxygen_bond_angstrom": 1.885, "share_of_its_oxygens_on_Si": 0.12, "share_of_its_oxygens_on_Hf": 0.41}}, "Si_O_Si_bridges": 43, "oxygens_on_one_Si": 10, "O_O_bonds": 0}, "structure_from_the_learned_potentials": {"cell_angstrom": [10.5, 10.5, 30.0], "elements": "O O Si O O O O Si O O O Si O O O Si O Si Si O O O O O O O Si O Si Si O O O Si O O Si O Si O Si O O O O Si O O Si O Si O O O O Si O O Si O O Si Si O O Si Si O Si Si O O O Hf O Hf O Hf Hf Hf Hf Hf O O O O O Hf O O O O O O O Hf O Hf O Hf O Hf O O Hf O Hf O Hf O O O Hf O O O O Hf O O O O O Hf O Hf Hf O O O Hf O Hf O O O O Hf O Hf O O O O O Nb O O O O O Nb O O O O Nb O O O O La Nb La La O O La", "tags": "011101100111100111110100110110010101000001100110000011000111101100001101111222121222221211121211222122211122121111222122121211211211111122222121111111111111111111111111", "positions_angstrom": [[8.967, 6.445, 8.37], [9.992, 0.208, 12.9], [1.367, 3.222, 12.07], [5.098, 6.838, 9.877], [9.405, 0.626, 8.256], [7.395, 7.035, 14.753], [9.238, 4.98, 10.484], [9.169, 3.607, 6.501], [5.308, 5.463, 5.542], [7.467, 1.056, 13.01], [7.787, 0.363, 18.305], [6.871, 8.013, 13.582], [5.871, 9.339, 10.501], [7.286, 8.563, 8.134], [1.901, 3.538, 7.783], [0.8, 0.391, 11.977], [8.455, 10.464, 10.795], [2.061, 4.37, 9.173], [9.619, 10.347, 9.647], [2.865, 9.446, 9.873], [4.008, 9.13, 7.623], [3.644, 4.742, 9.35], [6.119, 5.39, 7.975], [0.86, 5.498, 9.043], [0.826, 5.009, 15.682], [8.078, 8.992, 13.062], [3.455, 10.267, 8.618], [7.714, 3.575, 11.981], [3.148, 9.437, 11.452], [6.698, 5.622, 6.423], [3.082, 10.198, 5.461], [0.422, 0.439, 10.397], [2.336, 0.606, 7.794], [8.478, 10.427, 12.42], [7.866, 4.524, 6.076], [1.124, 8.84, 16.558], [9.377, 0.523, 6.629], [7.292, 7.122, 6.067], [1.704, 3.716, 6.18], [3.676, 7.601, 5.327], [1.979, 0.696, 6.2], [1.749, 9.621, 12.226], [6.152, 7.308, 12.321], [3.804, 6.419, 7.507], [4.608, 0.813, 9.141], [6.485, 10.126, 17.707], [6.324, 1.607, 10.8], [8.884, 2.026, 6.177], [8.414, 7.812, 9.044], [9.402, 3.874, 8.086], [4.685, 5.792, 8.698], [0.396, 0.261, 6.052], [1.798, 3.568, 10.556], [1.699, 1.656, 12.352], [2.661, 4.949, 5.617], [9.754, 5.168, 8.991], [0.123, 4.007, 5.819], [10.269, 3.325, 12.203], [6.72, 2.361, 12.204], [2.102, 3.938, 13.329], [7.659, 7.45, 10.396], [7.172, 8.71, 6.5], [9.09, 4.434, 11.994], [4.201, 0.189, 11.748], [8.358, 9.813, 6.131], [4.127, 9.036, 6.006], [3.829, 6.07, 5.924], [2.122, 2.226, 5.624], [6.112, 7.732, 10.758], [5.335, 0.382, 10.533], [5.762, 9.239, 5.834], [9.702, 8.768, 9.295], [2.665, 3.726, 16.869], [3.596, 2.889, 19.349], [3.872, 1.577, 20.814], [3.787, 9.485, 23.138], [0.285, 5.604, 24.618], [2.034, 1.648, 24.241], [5.65, 7.316, 16.036], [7.282, 4.241, 23.148], [5.434, 5.49, 20.53], [2.035, 6.901, 24.246], [9.025, 5.651, 22.666], [7.287, 8.049, 24.673], [9.022, 0.4, 22.655], [0.284, 8.047, 24.669], [6.952, 8.604, 17.229], [0.284, 4.238, 23.143], [7.229, 9.827, 21.056], [8.679, 5.618, 19.44], [7.578, 1.861, 20.633], [5.537, 8.371, 22.857], [5.446, 2.655, 13.072], [2.034, 5.65, 22.663], [8.92, 8.224, 19.654], [0.451, 8.331, 18.29], [7.282, 2.796, 24.671], [7.284, 9.487, 23.138], [9.031, 3.125, 22.854], [8.821, 3.526, 20.041], [9.034, 8.371, 22.854], [0.283, 9.486, 23.14], [7.279, 0.354, 24.612], [0.488, 2.212, 15.481], [9.441, 6.687, 20.926], [6.121, 7.146, 19.605], [9.03, 1.65, 24.24], [5.533, 3.124, 22.857], [7.877, 7.057, 18.266], [5.536, 5.653, 22.664], [4.314, 8.093, 17.368], [5.461, 10.0, 19.014], [2.213, 0.154, 20.441], [3.137, 1.719, 15.202], [3.786, 0.351, 24.611], [2.036, 3.121, 22.852], [0.285, 2.794, 24.664], [9.014, 0.094, 20.28], [5.532, 0.401, 22.653], [3.785, 8.046, 24.668], [7.134, 4.435, 21.029], [2.035, 8.371, 22.854], [1.565, 6.44, 18.445], [5.536, 6.9, 24.251], [5.886, 3.03, 16.025], [4.314, 8.297, 19.389], [5.532, 1.647, 24.241], [1.991, 4.105, 19.273], [5.439, 2.213, 18.757], [0.276, 0.353, 24.611], [5.868, 0.854, 20.582], [0.021, 4.668, 21.015], [1.993, 5.654, 20.525], [0.338, 9.953, 21.052], [9.577, 7.124, 17.215], [2.38, 1.317, 18.754], [7.281, 5.604, 24.628], [9.033, 6.901, 24.25], [3.781, 2.793, 24.67], [3.785, 4.238, 23.145], [2.031, 0.398, 22.658], [9.934, 1.885, 19.81], [3.784, 5.603, 24.62], [3.836, 9.537, 21.019], [3.69, 8.048, 12.046], [1.177, 4.827, 17.541], [10.219, 3.883, 18.073], [6.61, 5.802, 17.114], [7.896, 3.237, 18.188], [4.164, 6.558, 14.928], [3.232, 9.466, 14.655], [6.197, 3.719, 17.599], [10.254, 10.19, 18.519], [1.488, 7.247, 13.857], [5.593, 0.244, 16.542], [0.729, 7.253, 20.658], [1.98, 3.155, 15.122], [3.701, 6.748, 20.485], [2.362, 9.107, 19.031], [5.73, 8.809, 14.425], [9.193, 5.557, 13.102], [9.704, 1.612, 17.412], [3.179, 7.797, 13.909], [9.95, 6.794, 14.803], [2.896, 10.212, 16.859], [3.767, 4.29, 21.055], [4.848, 4.626, 18.763], [5.118, 0.848, 14.371]]}, "structure_after_r2SCAN": {"cell_angstrom": [10.5, 10.5, 30.0], "elements": "O O Si O O O O Si O O O Si O O O Si O Si Si O O O O O O O Si O Si Si O O O Si O O Si O Si O Si O O O O Si O O Si O Si O O O O Si O O Si O O Si Si O O Si Si O Si Si O O O Hf O Hf O Hf Hf Hf Hf Hf O O O O O Hf O O O O O O O Hf O Hf O Hf O Hf O O Hf O Hf O Hf O O O Hf O O O O Hf O O O O O Hf O Hf Hf O O O Hf O Hf O O O O Hf O Hf O O O O O Nb O O O O O Nb O O O O Nb O O O O La Nb La La O O La", "tags": "011101100111100111110100110110010101000001100110000011000111101100001101111222121222221211121211222122211122121111222122121211211211111122222121111111111111111111111111", "positions_angstrom": [[8.967, 6.445, 8.37], [9.93, 0.198, 12.932], [1.25, 3.261, 12.112], [5.088, 6.852, 9.866], [9.405, 0.626, 8.256], [7.006, 7.201, 14.851], [9.224, 5.01, 10.485], [9.169, 3.607, 6.501], [5.308, 5.463, 5.542], [7.453, 1.156, 13.059], [7.165, 0.556, 18.415], [6.583, 8.189, 13.646], [5.834, 9.353, 10.475], [7.286, 8.563, 8.134], [1.901, 3.538, 7.783], [0.726, 0.426, 12.003], [8.403, 10.469, 10.833], [2.051, 4.364, 9.194], [9.567, 10.368, 9.674], [2.821, 9.446, 9.85], [4.008, 9.13, 7.623], [3.638, 4.739, 9.346], [6.119, 5.39, 7.975], [0.86, 5.498, 9.043], [0.485, 5.141, 15.738], [7.89, 9.094, 13.175], [3.455, 10.267, 8.618], [7.591, 3.624, 11.923], [3.081, 9.425, 11.427], [6.698, 5.622, 6.423], [3.082, 10.198, 5.461], [0.358, 0.481, 10.423], [2.336, 0.606, 7.794], [8.394, 10.474, 12.471], [7.866, 4.524, 6.076], [0.519, 8.961, 16.61], [9.377, 0.523, 6.629], [7.292, 7.122, 6.067], [1.704, 3.716, 6.18], [3.676, 7.601, 5.327], [1.979, 0.696, 6.2], [1.69, 9.655, 12.218], [6.039, 7.428, 12.331], [3.804, 6.419, 7.507], [4.608, 0.813, 9.141], [5.885, 10.301, 17.797], [6.254, 1.607, 10.866], [8.884, 2.026, 6.177], [8.414, 7.812, 9.044], [9.402, 3.874, 8.086], [4.685, 5.792, 8.698], [0.396, 0.261, 6.052], [1.765, 3.624, 10.616], [1.621, 1.694, 12.376], [2.661, 4.949, 5.617], [9.754, 5.168, 8.991], [0.123, 4.007, 5.819], [10.142, 3.314, 12.174], [6.649, 2.39, 12.251], [1.846, 3.983, 13.438], [7.641, 7.46, 10.4], [7.172, 8.71, 6.5], [8.981, 4.454, 11.985], [4.133, 0.171, 11.741], [8.358, 9.813, 6.131], [4.127, 9.036, 6.006], [3.829, 6.07, 5.924], [2.122, 2.226, 5.624], [6.093, 7.755, 10.754], [5.291, 0.384, 10.554], [5.762, 9.239, 5.834], [9.679, 8.787, 9.322], [2.13, 3.782, 17.084], [2.903, 3.055, 19.372], [3.16, 1.758, 20.859], [3.082, 9.696, 23.233], [-0.419, 5.815, 24.713], [1.329, 1.86, 24.336], [5.131, 7.55, 16.065], [6.578, 4.452, 23.243], [4.734, 5.673, 20.615], [1.33, 7.112, 24.341], [8.32, 5.863, 22.762], [6.582, 8.26, 24.768], [8.318, 0.612, 22.75], [-0.42, 8.258, 24.764], [6.392, 8.792, 17.325], [-0.42, 4.449, 23.238], [6.53, 10.01, 21.141], [8.008, 5.783, 19.558], [6.846, 2.058, 20.739], [4.833, 8.582, 22.952], [5.367, 2.702, 13.104], [1.329, 5.862, 22.758], [8.241, 8.398, 19.734], [-0.166, 8.486, 18.351], [6.578, 3.007, 24.766], [6.58, 9.698, 23.233], [8.326, 3.336, 22.95], [8.088, 3.695, 20.178], [8.329, 8.582, 22.949], [-0.421, 9.697, 23.235], [6.574, 0.565, 24.708], [0.028, 2.328, 15.573], [8.767, 6.882, 21.021], [5.469, 7.308, 19.695], [8.326, 1.862, 24.336], [4.828, 3.336, 22.952], [7.264, 7.194, 18.336], [4.831, 5.864, 22.76], [3.761, 8.262, 17.42], [4.814, 10.18, 19.065], [1.53, 0.314, 20.489], [2.68, 1.844, 15.332], [3.081, 0.562, 24.706], [1.332, 3.333, 22.947], [-0.42, 3.006, 24.759], [8.324, 0.254, 20.34], [4.827, 0.613, 22.748], [3.08, 8.257, 24.764], [6.434, 4.638, 21.137], [1.33, 8.583, 22.949], [0.966, 6.599, 18.54], [4.832, 7.111, 24.346], [5.267, 3.228, 16.089], [3.689, 8.464, 19.457], [4.828, 1.858, 24.336], [1.278, 4.253, 19.401], [4.763, 2.388, 18.808], [-0.428, 0.565, 24.706], [5.158, 1.026, 20.67], [-0.664, 4.859, 21.126], [1.32, 5.834, 20.623], [-0.351, 10.139, 21.138], [8.99, 7.227, 17.312], [1.684, 1.465, 18.799], [6.577, 5.816, 24.724], [8.329, 7.113, 24.345], [3.077, 3.005, 24.766], [3.08, 4.449, 23.24], [1.327, 0.61, 22.753], [9.222, 2.07, 19.888], [3.08, 5.815, 24.715], [3.179, 9.728, 21.09], [3.502, 8.026, 12.078], [0.628, 4.975, 17.637], [9.599, 4.093, 18.014], [5.969, 6.006, 17.168], [7.238, 3.438, 18.304], [3.692, 6.762, 14.927], [2.831, 9.572, 14.716], [5.538, 3.891, 17.68], [9.632, 10.345, 18.597], [1.007, 7.416, 13.834], [5.041, 0.394, 16.584], [0.052, 7.435, 20.718], [1.52, 3.284, 15.259], [3.028, 6.94, 20.563], [1.733, 9.266, 19.086], [5.408, 9.023, 14.391], [9.024, 5.555, 13.121], [9.136, 1.802, 17.511], [2.706, 7.949, 13.87], [9.505, 6.89, 14.873], [2.319, 10.35, 16.893], [3.072, 4.48, 21.14], [4.192, 4.808, 18.846], [4.658, 1.032, 14.403]]}, "run_times": ["melt and quench of 2 cells with the learned potential PET-MAD, 64 runs (168 atoms): 2,417 to 5,120 s each on 4 vCPUs (AMD EPYC, Intel Xeon).", "r²SCAN relaxation, 127 runs (168 atoms): 125 to 1,059 s each on 16 vCPUs (AMD EPYC, Intel Xeon).", "HSE06 single point, 4 runs (168 atoms): 414 to 1,059 s each on 16 vCPUs (AMD EPYC, Intel Xeon)."]}